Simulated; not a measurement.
{"series": "The ions of MBr(CO), in the gas", "what_changes": "the central atom, M", "about": "These values are gathered from the members' own records, and the series may have further members that aren't given here. A pair of members is compared in the methods that have both. The methods disagree on it if two put it in opposite orders, each by more than any stated margin, and it's otherwise too close to tell if one is within that margin. Signs are counted likewise. A percentage is null where the mean size is within the margin. Agreement between methods doesn't show that they're right.", "quantities": [{"quantity": "the vertical ionisation energy, in eV", "methods_and_checks": ["Single points in PySCF, in a triple-zeta basis with diffuse functions (quadruple zeta for CCSD(T)), on ωB97X-D3(BJ) structures, with a shared spin–orbit shift and, unless the value is vertical, zero-point energy. A member may never have been made. The check that follows covers only the members that are marked as within it. On 24 measured vertical ionisation energies of transition metals' compounds (d⁰ and d¹⁰ halides and oxides, metallocenes and two carbonyls), ωB97M-V is off by a mean of 0.22 eV (2.3%), which passes the limit of 5% that was set beforehand, as do its trends."], "members": [{"member": "MoBr(CO)", "ωB97M-V": 8.25, "PBE0-D3(BJ)": 8.4, "r²SCAN-D4": 8.54, "B2GP-PLYP-D3(BJ)": 8.32, "CCSD(T)": 8.41}, {"member": "MnBr(CO)", "note": "In the reference determinant of CCSD(T), MnBr(CO) is a mixture of spins (⟨S²⟩ is 6.61, against 6.00 for a pure quintet), which makes CCSD(T) and B2GP-PLYP-D3(BJ) less sure.", "ωB97M-V": 7.64, "PBE0-D3(BJ)": 7.69, "r²SCAN-D4": 7.75, "B2GP-PLYP-D3(BJ)": 7.3, "CCSD(T)": 7.39}, {"member": "FeBr(CO)", "ωB97M-V": 8.7, "PBE0-D3(BJ)": 8.64, "r²SCAN-D4": 8.74, "B2GP-PLYP-D3(BJ)": 8.99, "CCSD(T)": 8.66}, {"member": "CoBr(CO)", "ωB97M-V": 9.04, "PBE0-D3(BJ)": 8.98, "r²SCAN-D4": 9.06, "B2GP-PLYP-D3(BJ)": 9.61, "CCSD(T)": 9.12}, {"member": "RhBr(CO)", "ωB97M-V": 9.16, "PBE0-D3(BJ)": 9.18, "r²SCAN-D4": 9.2, "B2GP-PLYP-D3(BJ)": 9.23, "CCSD(T)": 9.24}, {"member": "IrBr(CO)", "ωB97M-V": 9.35, "PBE0-D3(BJ)": 9.32, "r²SCAN-D4": 9.31, "B2GP-PLYP-D3(BJ)": 9.4, "CCSD(T)": 9.41}, {"member": "PtBr(CO)", "ωB97M-V": 9.64, "PBE0-D3(BJ)": 9.67, "r²SCAN-D4": 9.69, "B2GP-PLYP-D3(BJ)": 9.72, "CCSD(T)": 9.72}], "agreement": {"margin": 0.05, "all methods": {"on_each_member's_sign": {"agree": 7, "disagree": 0}, "on_each_pair's_order": {"agree": 19, "disagree": 2}}, "PBE0-D3(BJ) against ωB97M-V": {"on_each_member's_sign": {"agree": 7, "disagree": 0}, "on_each_pair's_order": {"agree": 21, "disagree": 0}, "mean_difference": 0.0143, "mean_absolute_difference_as_percent_of_the_mean_size": 0.6, "mean_absolute_difference_in_changes_between_members_as_percent_of_their_mean_size": 10.5}, "r²SCAN-D4 against ωB97M-V": {"on_each_member's_sign": {"agree": 7, "disagree": 0}, "on_each_pair's_order": {"agree": 21, "disagree": 0}, "mean_difference": 0.0729, "mean_absolute_difference_as_percent_of_the_mean_size": 1.0, "mean_absolute_difference_in_changes_between_members_as_percent_of_their_mean_size": 13.6}, "B2GP-PLYP-D3(BJ) against ωB97M-V": {"on_each_member's_sign": {"agree": 7, "disagree": 0}, "on_each_pair's_order": {"agree": 19, "disagree": 2}, "mean_difference": 0.113, "mean_absolute_difference_as_percent_of_the_mean_size": 2.4, "mean_absolute_difference_in_changes_between_members_as_percent_of_their_mean_size": 37.2}, "CCSD(T) against ωB97M-V": {"on_each_member's_sign": {"agree": 7, "disagree": 0}, "on_each_pair's_order": {"agree": 21, "disagree": 0}, "mean_difference": 0.0243, "mean_absolute_difference_as_percent_of_the_mean_size": 1.2, "mean_absolute_difference_in_changes_between_members_as_percent_of_their_mean_size": 17.2}}}, {"quantity": "the adiabatic ionisation energy, in eV", "methods_and_checks": ["Single points in PySCF, in a triple-zeta basis with diffuse functions (quadruple zeta for CCSD(T)), on ωB97X-D3(BJ) structures, with a shared spin–orbit shift and, unless the value is vertical, zero-point energy. A member may never have been made. Each ion has the lowest form that any start reached. Other isomers weren't searched for, and may lie lower. The check that follows covers only the members that are marked as within it. On 23 measured adiabatic ionisation energies of transition metals' compounds (small oxides, carbonyls, Cp compounds and three monofluorides), ωB97M-V is off by a mean of 0.22 eV (2.9%), which passes the limit of 5% that was set beforehand, as do its trends."], "members": [{"member": "MoBr(CO)", "ωB97M-V": 7.89, "PBE0-D3(BJ)": 8.0, "r²SCAN-D4": 8.08, "B2GP-PLYP-D3(BJ)": 7.9, "CCSD(T)": 7.99}, {"member": "MnBr(CO)", "note": "In the reference determinant of CCSD(T), MnBr(CO) is a mixture of spins (⟨S²⟩ is 6.61, against 6.00 for a pure quintet), which makes CCSD(T) and B2GP-PLYP-D3(BJ) less sure.", "ωB97M-V": 7.1, "PBE0-D3(BJ)": 7.23, "r²SCAN-D4": 7.43, "B2GP-PLYP-D3(BJ)": 6.79, "CCSD(T)": 6.92}, {"member": "FeBr(CO)", "ωB97M-V": 8.02, "PBE0-D3(BJ)": 8.19, "r²SCAN-D4": 8.53, "B2GP-PLYP-D3(BJ)": 8.37, "CCSD(T)": 8.1}, {"member": "CoBr(CO)", "ωB97M-V": 8.68, "PBE0-D3(BJ)": 8.74, "r²SCAN-D4": 9.02, "B2GP-PLYP-D3(BJ)": 9.2, "CCSD(T)": 8.79}, {"member": "RhBr(CO)", "note": "In r²SCAN-D4, RhBr(CO)⁺ slid away from the electronic state that it started in.", "ωB97M-V": 8.93, "PBE0-D3(BJ)": 8.98, "r²SCAN-D4": 8.82, "B2GP-PLYP-D3(BJ)": 9.0, "CCSD(T)": 8.94}, {"member": "IrBr(CO)", "ωB97M-V": 9.04, "PBE0-D3(BJ)": 9.0, "r²SCAN-D4": 8.91, "B2GP-PLYP-D3(BJ)": 8.97, "CCSD(T)": 8.96}, {"member": "PtBr(CO)", "ωB97M-V": 9.68, "PBE0-D3(BJ)": 9.63, "r²SCAN-D4": 9.55, "B2GP-PLYP-D3(BJ)": 9.54, "CCSD(T)": 9.5}], "agreement": {"margin": 0.05, "all methods": {"on_each_member's_sign": {"agree": 7, "disagree": 0}, "on_each_pair's_order": {"agree": 18, "disagree": 2, "too_close_to_tell": 1}}, "PBE0-D3(BJ) against ωB97M-V": {"on_each_member's_sign": {"agree": 7, "disagree": 0}, "on_each_pair's_order": {"agree": 20, "disagree": 0, "too_close_to_tell": 1}, "mean_difference": 0.0614, "mean_absolute_difference_as_percent_of_the_mean_size": 1.0, "mean_absolute_difference_in_changes_between_members_as_percent_of_their_mean_size": 9.7}, "r²SCAN-D4 against ωB97M-V": {"on_each_member's_sign": {"agree": 7, "disagree": 0}, "on_each_pair's_order": {"agree": 19, "disagree": 2}, "mean_difference": 0.143, "mean_absolute_difference_as_percent_of_the_mean_size": 2.9, "mean_absolute_difference_in_changes_between_members_as_percent_of_their_mean_size": 30.1}, "B2GP-PLYP-D3(BJ) against ωB97M-V": {"on_each_member's_sign": {"agree": 7, "disagree": 0}, "on_each_pair's_order": {"agree": 18, "disagree": 2, "too_close_to_tell": 1}, "mean_difference": 0.0614, "mean_absolute_difference_as_percent_of_the_mean_size": 2.5, "mean_absolute_difference_in_changes_between_members_as_percent_of_their_mean_size": 33.0}, "CCSD(T) against ωB97M-V": {"on_each_member's_sign": {"agree": 7, "disagree": 0}, "on_each_pair's_order": {"agree": 20, "disagree": 0, "too_close_to_tell": 1}, "mean_difference": -0.02, "mean_absolute_difference_as_percent_of_the_mean_size": 1.2, "mean_absolute_difference_in_changes_between_members_as_percent_of_their_mean_size": 14.5}}}, {"quantity": "the adiabatic electron affinity, in eV", "methods_and_checks": ["Single points in PySCF, in a triple-zeta basis with diffuse functions (quadruple zeta for CCSD(T)), on ωB97X-D3(BJ) structures, with a shared spin–orbit shift and, unless the value is vertical, zero-point energy. A member may never have been made. Each ion has the lowest form that any start reached. Other isomers weren't searched for, and may lie lower. The check that follows covers only the members that are marked as within it. On 36 measured adiabatic electron affinities of transition metals' compounds (mostly oxides and carbonyls, with only two halides), ωB97M-V is off by a mean of 0.20 eV (9.8%), which passes the limit of 12% that was set beforehand, as do its trends."], "members": [{"member": "MoBr(CO)", "ωB97M-V": 1.39, "PBE0-D3(BJ)": 1.53, "r²SCAN-D4": 1.57, "B2GP-PLYP-D3(BJ)": 1.4, "CCSD(T)": 1.56}, {"member": "MnBr(CO)", "note": "In ωB97M-V the relaxed MnBr(CO)⁻ is 0.08 eV higher than at the neutral's structure, so it isn't that method's lowest form. In the reference determinant of CCSD(T), MnBr(CO) is a mixture of spins (⟨S²⟩ is 6.61, against 6.00 for a pure quintet), which makes CCSD(T) and B2GP-PLYP-D3(BJ) less sure. Its own record has more doubts.", "ωB97M-V": 1.15, "PBE0-D3(BJ)": 1.28, "r²SCAN-D4": 1.53, "B2GP-PLYP-D3(BJ)": 1.11, "CCSD(T)": 1.31}, {"member": "FeBr(CO)", "note": "In ωB97M-V, FeBr(CO)⁻ is a mixture of spins (⟨S²⟩ is 2.44, against 2.00 for a pure triplet), and no energy is corrected for that.", "ωB97M-V": 1.44, "PBE0-D3(BJ)": 1.38, "r²SCAN-D4": 1.49, "B2GP-PLYP-D3(BJ)": 1.02, "CCSD(T)": 1.69}, {"member": "CoBr(CO)", "note": "ωB97M-V is 0.37 eV from CCSD(T) for this value, so the main value is unsure. In ωB97M-V, CoBr(CO)⁻ is a mixture of spins (⟨S²⟩ is 0.94, against 0.75 for a pure doublet), and no energy is corrected for that.", "ωB97M-V": 1.67, "PBE0-D3(BJ)": 1.69, "r²SCAN-D4": 2.03, "B2GP-PLYP-D3(BJ)": 1.29, "CCSD(T)": 2.04}, {"member": "RhBr(CO)", "ωB97M-V": 2.79, "PBE0-D3(BJ)": 2.75, "r²SCAN-D4": 2.85, "B2GP-PLYP-D3(BJ)": 3.14, "CCSD(T)": 3.01}, {"member": "IrBr(CO)", "ωB97M-V": 3.19, "PBE0-D3(BJ)": 3.2, "r²SCAN-D4": 3.3, "B2GP-PLYP-D3(BJ)": 3.51, "CCSD(T)": 3.43}, {"member": "PtBr(CO)", "note": "ωB97M-V is 0.42 eV from CCSD(T) for this value, so the main value is unsure. The spin–orbit shift, which is only rough for a transition metal's ions, is 0.32 eV for this value.", "ωB97M-V": 3.34, "PBE0-D3(BJ)": 3.5, "r²SCAN-D4": 3.7, "B2GP-PLYP-D3(BJ)": 3.83, "CCSD(T)": 3.77}], "agreement": {"margin": 0.05, "all methods": {"on_each_member's_sign": {"agree": 7, "disagree": 0}, "on_each_pair's_order": {"agree": 17, "disagree": 3, "too_close_to_tell": 1}}, "PBE0-D3(BJ) against ωB97M-V": {"on_each_member's_sign": {"agree": 7, "disagree": 0}, "on_each_pair's_order": {"agree": 20, "disagree": 0, "too_close_to_tell": 1}, "mean_difference": 0.0514, "mean_absolute_difference_as_percent_of_the_mean_size": 3.7, "mean_absolute_difference_in_changes_between_members_as_percent_of_their_mean_size": 9.9}, "r²SCAN-D4 against ωB97M-V": {"on_each_member's_sign": {"agree": 7, "disagree": 0}, "on_each_pair's_order": {"agree": 18, "disagree": 0, "too_close_to_tell": 3}, "mean_difference": 0.214, "mean_absolute_difference_as_percent_of_the_mean_size": 10.0, "mean_absolute_difference_in_changes_between_members_as_percent_of_their_mean_size": 16.0}, "B2GP-PLYP-D3(BJ) against ωB97M-V": {"on_each_member's_sign": {"agree": 7, "disagree": 0}, "on_each_pair's_order": {"agree": 18, "disagree": 2, "too_close_to_tell": 1}, "mean_difference": 0.0471, "mean_absolute_difference_as_percent_of_the_mean_size": 13.4, "mean_absolute_difference_in_changes_between_members_as_percent_of_their_mean_size": 39.5}, "CCSD(T) against ωB97M-V": {"on_each_member's_sign": {"agree": 7, "disagree": 0}, "on_each_pair's_order": {"agree": 20, "disagree": 0, "too_close_to_tell": 1}, "mean_difference": 0.263, "mean_absolute_difference_as_percent_of_the_mean_size": 12.3, "mean_absolute_difference_in_changes_between_members_as_percent_of_their_mean_size": 10.8}}}, {"quantity": "the peak of the total cross section for ionisation by electrons, in Å²", "methods_and_checks": ["The binary-encounter-Bethe (BEB) model, on PySCF's Hartree–Fock orbitals with its threshold moved to DFT's ionisation energy, or on G₀W₀'s levels from ωB97X-D3(BJ). Both have core potentials beyond Ne. On 1 measured peak cross section of a transition metal's compound, BEB on Hartree–Fock's levels is off by 0.30 Å² (2.0%), but that is too few to judge."], "members": [{"member": "MoBr(CO)", "BEB on Hartree–Fock's levels": 11.9, "BEB on G₀W₀'s levels": 13.5}, {"member": "MnBr(CO)", "note": "In the reference determinant of CCSD(T), MnBr(CO) is a mixture of spins (⟨S²⟩ is 6.61, against 6.00 for a pure quintet), which makes CCSD(T) and B2GP-PLYP-D3(BJ) less sure.", "BEB on Hartree–Fock's levels": 9.72, "BEB on G₀W₀'s levels": 11.1}, {"member": "FeBr(CO)", "BEB on Hartree–Fock's levels": 9.53, "BEB on G₀W₀'s levels": 10.9}, {"member": "CoBr(CO)", "BEB on Hartree–Fock's levels": 9.7, "BEB on G₀W₀'s levels": 10.8}, {"member": "RhBr(CO)", "BEB on Hartree–Fock's levels": 11.7, "BEB on G₀W₀'s levels": 13.3}, {"member": "IrBr(CO)", "BEB on Hartree–Fock's levels": 12.0, "BEB on G₀W₀'s levels": 13.7}, {"member": "PtBr(CO)", "BEB on Hartree–Fock's levels": 12.2, "BEB on G₀W₀'s levels": 13.8}], "agreement": {"BEB on G₀W₀'s levels against BEB on Hartree–Fock's levels": {"on_each_member's_sign": {"agree": 7, "disagree": 0}, "on_each_pair's_order": {"agree": 20, "disagree": 1}, "mean_difference": 1.48, "mean_absolute_difference_as_percent_of_the_mean_size": 13.5, "mean_absolute_difference_in_changes_between_members_as_percent_of_their_mean_size": 16.8}}}, {"quantity": "the mean static electronic polarisability, in Å³", "methods_and_checks": ["ωB97M-V without its VV10 term, in PySCF, with all electrons in x2c-TZVPPall and diffuse functions. The polarisability is the electronic part alone, from the dipole in small static fields. The check that follows covers only the members that are marked as within it. On 16 measured polarisabilities (of hydrides, halides, three metallocenes and OsO4), ωB97M-V is off by a mean of 0.31 Å³ (3.6%), which passes the limit of 6% that was set beforehand, as do its trends."], "members": [{"member": "MoBr(CO)", "ωB97M-V": 13.1}, {"member": "MnBr(CO)", "note": "It has no value, since the dipole didn't change linearly with the field. In the reference determinant of CCSD(T), MnBr(CO) is a mixture of spins (⟨S²⟩ is 6.61, against 6.00 for a pure quintet), which makes CCSD(T) and B2GP-PLYP-D3(BJ) less sure."}, {"member": "FeBr(CO)", "ωB97M-V": 11.0}, {"member": "CoBr(CO)", "ωB97M-V": 10.1}, {"member": "RhBr(CO)", "ωB97M-V": 11.1}, {"member": "IrBr(CO)", "ωB97M-V": 11.6}, {"member": "PtBr(CO)", "ωB97M-V": 11.0}]}]}